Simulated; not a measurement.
{"formula": "MgNi3Si2", "space_group": "P6/mmm", "property": "band gap", "method": {"name": "HSE06, without phonons or spin–orbit coupling", "program": "dft", "known_error": "In our tests HSE06 closed several narrow gaps, of up to 0.3 eV, and an optical one of 0.75 eV. A zero can also be false where the real crystal has a lower symmetry."}, "caution": "The crystal's structure or ground state is in some doubt; see the notes after the results.", "structure": {"cell": {"a": 4.96, "c": 3.598}, "sites": [["Mg", "1a", 0, 0, 0], ["Ni", "3g", 0.5, 0, 0.5], ["Si", "2c", "1/3", "2/3", 0]], "relaxed_in": "r²SCAN", "starting_structure": "a calculated one from the Alexandria database"}, "values": {"band_gap_eV": 0.0}, "ground_state": {"method": "r²SCAN", "program": "dft", "energy_above_hull_meV_per_atom": 34, "band_gap_eV": 0.0, "magnetic_order": "ferromagnetic", "kind_of_order_is_decided_in_this_method": false}, "notes_on_the_results": {"notes": ["Neither spin has a gap at the Fermi level in HSE06.", "The remaining notes are on the crystal's structure and ground state.", "Another structure of this formula, one from Alexandria in space group P6_3/mmc, lies 10 meV per atom below the crystal.", "The magnetic order is undecided, since the lowest states are too close to rank with confidence. DFT often gives a metal weak moments that the real one lacks, so this one's may not be real."]}, "run_times": {"this_property": ["HSE06 single point with band energies (6 atoms, 288 k-points, bands at 6 k-points, spin-polarised): 57 s on 16 vCPUs (AMD EPYC)."]}}